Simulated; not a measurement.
{"formula": "Ba3SbBO3", "space_group": "P6_3/mmc", "property": "vacancy", "of": {"defect": "O vacancy", "charge": 0}, "method": {"name": "r²SCAN+rVV10 supercell, relaxed in a fixed cell", "program": "dft", "known_error": "In 25 pure metals the vacancy's energy was 0.3 eV from the measured one on average and up to 1.1 eV off, and O's in twelve oxides 0.8 eV and up to 1.9; no alloy or metallic compound was checked, and of magnetic compounds only two oxides, whose O vacancies were 0.3 and 0.9 eV too high."}, "notes": ["It is in a supercell of 64 atoms that repeats every 11.1 Å.", "In the compound the chemical potential of O is at most its element's, and wherever it is lower, the vacancy costs less by as much.", "Only the neutral defect was calculated, though in a crystal with a gap a charged one may cost less.", "The values leave out spin–orbit coupling.", "The remaining notes are on the crystal's structure and ground state.", "The gap in r²SCAN+rVV10 is typically 20 to 30% too narrow, by our tests."], "values": {"formation_energy_with_its_atom_put_in_its_element_eV": 6.66, "the_same_with_no_atom_moved_eV": 6.69, "element_as": "O₂ molecules", "change_of_net_moment_muB": 0.0}, "structure": {"cell": {"a": 5.571, "c": 14.535}, "sites": [["Ba", "2b", 0, 0, 0.25], ["Ba", "4f", "1/3", "2/3", 0.6094], ["Sb", "2a", 0, 0, 0], ["B", "2c", "1/3", "2/3", 0.25], ["O", "6h", 0.4774, 0.9548, 0.25]], "relaxed_in": "r²SCAN+rVV10", "starting_structure": "a calculated one, made by putting other elements into a structure from the Materials Project or the Crystallography Open Database and relaxing it with the learned potential PET-OMat"}, "ground_state": {"method": "r²SCAN+rVV10", "program": "dft", "energy_above_hull_meV_per_atom": 0, "magnetic_order": "none"}, "notes_on_the_results": {"notes": ["Relaxing moves the nearest atom, B, by 0.05 Å inwards.", "The crystal's gap in r²SCAN+rVV10 is 1.89 eV, and the vacancy leaves 2.0 electrons in it, about 0.4 eV above the valence band.", "A learned potential (PET-OMat) gave DFT its first guess, and found no other low minimum by pushing the atoms around this vacancy."]}, "run_times": {"this_property": ["The learned potential PET-OMat, relaxations of a supercell with a vacancy (63 atoms, 1 defect position): 59 s on 16 vCPUs (AMD EPYC).", "r²SCAN+rVV10 relaxation in a fixed cell, 2 runs (2×2×2 k-mesh): 29 s (64 atoms, 5 steps) and 31 s (63 atoms, 6 steps) on 16 vCPUs (Intel Xeon).", "r²SCAN+rVV10 single point, 4 runs (63 atoms): from 24 s (2×2×2 k-mesh) to 54 s (18 k-points) on 16 vCPUs (Intel Xeon), summing to 3.0 min.", "r²SCAN+rVV10 single point, 2 runs (16 atoms): 12 s (72 k-points) and 16 s (32 k-points) on 4 vCPUs (Intel Xeon).", "Together these used 82 vCPU-minutes.", "Its runs, timed or not, include those on the perfect crystal, but not any shared ones behind its element's energy."]}}